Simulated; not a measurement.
{"formula": "Rh2MnIn", "space_group": "P4/mmm", "property": "plasma frequency and Fermi velocity", "method": {"name": "r²SCAN", "program": "The DFT code and BoltzTraP2 26.3.1", "known_error": "In our tests on 28 metals, its plasma frequencies missed the measured ones by 13% in the median and were mostly too high, most of all in the magnets Fe and FeSn, at 1.7 and 2.6 times the measured."}, "notes": ["BoltzTraP2 interpolated the bands from 288 irreducible k-points. The sums over the Fermi surface are at 300 K, without spin–orbit coupling. The plasma frequency is Drude's, unscreened. All electrons are taken to have one mean free path λ, which isn't calculated. Correlations that make electrons heavier are left out.", "These are the figures of the magnetic order that is given, and can change much with that order.", "The remaining notes are on the crystal's structure and ground state.", "r²SCAN can give a metal moments that are too large, or that the real one lacks, and can choose the wrong order."], "caution": "The crystal's structure or ground state is in some doubt; see the notes after the results.", "values": {"plasma_frequency_eV": 4.53, "rms_fermi_velocity_1e5_m_per_s": 6.8, "resistivity_times_mean_free_path_1e-16_ohm_m2": 16.7, "lowest_plasma_frequency_eV": 3.98, "highest_plasma_frequency_eV": 4.78, "resistivity_times_mean_free_path_along_best_axis_1e-16_ohm_m2": 15.0, "resistivity_times_mean_free_path_along_worst_axis_1e-16_ohm_m2": 21.4, "spin_polarisation_of_current_percent": 8}, "structure": {"cell": {"a": 3.129, "c": 6.233}, "sites": [["Rh", "2g", 0, 0, 0.2388], ["Mn", "1c", 0.5, 0.5, 0], ["In", "1d", 0.5, 0.5, 0.5]], "relaxed_in": "r²SCAN", "starting_structure": "a calculated one from the Open Quantum Materials Database"}, "ground_state": {"method": "r²SCAN", "program": "dft", "energy_above_hull_meV_per_atom": 27, "magnetic_order": "ferromagnetic", "kind_of_order_is_decided_in_this_method": false}, "notes_on_the_results": {"notes": ["The plasma frequency is 4.78 eV in the ab plane and 3.98 along c, with a root mean square of 4.53.", "The resistivity times λ is 15.0 × 10⁻¹⁶ Ω m² in the ab plane and 21.4 along c, with a harmonic mean of 16.7.", "The mean plasma frequency is 3.33 eV for the majority spin and 3.07 eV for the minority spin, which add in squares. In these sums the two spins have 0.14 and 0.12 states per eV and atom, with root-mean-square velocities of 6.83 and 6.77 × 10⁵ m/s. With one relaxation time, the current's spin polarisation is 8%, in favour of the majority spin.", "The remaining notes are on the crystal's structure and ground state.", "The crystal lies 27 meV per atom above another structure of this formula, one from the Materials Project in space group Fm-3m.", "The magnetic order is undecided, since the lowest states are too close to rank with confidence."]}, "run_times": {"this_property": ["r²SCAN single point with band energies, 3 runs (4 atoms, 3,600 k-points, spin-polarised): from 6 s (bands at 126 k-points) to 19 s (bands at 320 k-points) on 16 vCPUs, summing to 33 s.", "BoltzTraP2, band interpolation and Boltzmann transport, 2 runs (4 atoms, 11 bands): 13 s (288 irreducible k-points) and 14 s (126 irreducible k-points) on 4 vCPUs (AMD EPYC).", "Together these used 11 vCPU-minutes."]}}